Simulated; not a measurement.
{"formula": "GdP5", "space_group": "P2_1/m", "property": "electronic permittivity and Born charges", "method": {"name": "HSE06 perturbation theory, with the ions held, on the structure from r²SCAN, in its magnetic order", "program": "dft", "known_error": "In our tests of HSE06 on 15 magnetic insulators, beside four in which it gave no value or didn't finish, the electronic permittivity was typically 6% from the measured one, and no crystal's mean error was much over 10%, except in two compounds of Eu, whose values were 20 and 51% too high."}, "notes": ["The indices and the reflectance, at normal incidence, hold well below the gap and above the vibrations, and the polarisability is by Clausius and Mossotti's relation. A single permittivity is a mean over directions, and the single index and the reflectance follow from the mean electronic permittivity. The principal indices are listed lowest first, and the birefringence is their spread.", "Tensors have x along a and y in the plane of a and b, and a Born tensor is that of the atom at its site's listed position, with a row for each direction of the field. An element's sites are numbered in the structure's order.", "The structure's stability wasn't tested in HSE06.", "The remaining notes are on the crystal's structure and ground state.", "r²SCAN can choose the wrong magnetic order, or give one to a crystal that really has none."], "caution": "Some of these results are doubtful; see the notes after them.", "values": {"electronic_permittivity": 10.4, "refractive_index": 3.23, "principal_refractive_indices": [3.134, 3.222, 3.32], "birefringence": 0.186, "reflectance_below_the_gap": 0.278, "electronic_polarisability_Å3_per_formula_unit": 22.5, "electronic_permittivity_tensor": [[10.3, 0, -0.6], [0, 10.4, 0], [-0.6, 0, 10.6]], "born_charges_e": [{"site": "Gd", "mean": 2.79, "tensor": [[3.32, 0, 0.14], [0, 2.75, 0], [0.28, 0, 2.31]]}, {"site": "P1", "mean": -1.08, "tensor": [[-1.2, 0, 0.05], [0, -0.94, 0], [0.5, 0, -1.09]]}, {"site": "P2", "mean": -1.13, "tensor": [[-0.95, -0.22, 0.54], [-0.18, -1.44, -0.33], [0.27, -0.08, -0.99]]}, {"site": "P3", "mean": 0.27, "tensor": [[-0.11, 0.5, -0.63], [0.59, 0.54, 0.27], [-0.66, 0.06, 0.38]]}]}, "structure": {"cell": {"a": 4.987, "b": 9.468, "c": 5.395, "beta": 102.36}, "sites": [["Gd", "2e", 0.0059, 0.25, 0.3493], ["P", "2e", 0.2844, 0.25, 0.898], ["P", "4f", 0.2897, 0.5298, 0.4025], ["P", "4f", 0.3844, 0.5914, 0.0454]], "relaxed_in": "r²SCAN", "starting_structure": "a measured one from the Crystallography Open Database"}, "ground_state": {"method": "r²SCAN", "program": "dft", "energy_above_hull_meV_per_atom": 0, "magnetic_order": "antiferromagnetic"}, "notes_on_the_results": {"notes": ["Those differ slightly, which adds to the error of any difference between the runs, and can by itself fail a check.", "The field's first k-mesh was too coarse, so HSE06's response is from a finer one.", "Where the gap without exact exchange is narrow or closed, as it is here, HSE06's electronic permittivity can be far off.", "The remaining notes are on the crystal's structure and ground state.", "In r²SCAN, a gap as narrow as this crystal's is often half the real one, or less."]}, "run_times": {"this_property": ["HSE06 single point (24 atoms, 20 k-points, spin-polarised): 45 s on 16 vCPUs (Intel Xeon).", "HSE06 DFPT permittivity and Born charges with their ground state (24 atoms, 20 k-points, spin-polarised): 30 min on 32 vCPUs (AMD EPYC).", "PBEsol single point (24 atoms, 20 k-points, spin-polarised): 12 s on 4 vCPUs (AMD EPYC).", "PBEsol single point (24 atoms, 72 k-points, spin-polarised): 9 s on 16 vCPUs (AMD EPYC).", "PBEsol single point with band energies, 2 runs (24 atoms, 72 k-points, spin-polarised): 17 s (bands at 19 k-points) and 34 s (bands at 103 k-points) on 16 vCPUs.", "HSE06 DFPT permittivity and Born charges with their ground state (24 atoms, 72 k-points, further k-points of its own for the field's response, spin-polarised): 30 min on 32 vCPUs (AMD EPYC).", "Together these used 33 vCPU-hours."]}}